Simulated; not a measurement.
{"formula": "ZnAl2O4", "space_group": "Fd-3m", "property": "the elastic constants, and the bulk, shear and Young's moduli", "method": {"name": "small strains, starting from the crystal as relaxed in optB88-vdW", "program": "VASP 6.6.1", "run_in": "optB88-vdW", "as_run": ["VASP strained the relaxed crystal, in optB88-vdW."], "in_general": "The cell is strained slightly along each independent direction, its atoms are relaxed, and the elastic constants are read from the stresses, in the ground state's own method and magnetic order. The moduli are Hill's means for a dense polycrystal at 0 K. They say how a perfect crystal gives at first, and nothing of when it yields or breaks. Our DFT code, VASP or ABINIT gives the forces and stresses, and our own scripts fit the constants to them. Outside our DFT code they also relax the atoms, and they correct VASP's stress for its cutoff."}, "notes": ["VASP strained the relaxed crystal, in optB88-vdW."], "structure": {"origin_choice": 2, "cell": {"a": 8.144}, "sites": [["Zn", "8a", 0.125, 0.125, 0.125], ["Al", "16d", 0.5, 0.5, 0.5], ["O", "32e", 0.2643, 0.2643, 0.2643]], "relaxed_in": "optB88-vdW", "starting_structure": "a measured one from the Crystallography Open Database"}, "values": {"bulk_modulus_in_GPa": 197, "shear_modulus_in_GPa": 104, "Young's_modulus_in_GPa": 265}, "notes_on_the_results": {"notes": ["Elastic constants in GPa (atoms relaxed under strains of about 1%): C₁₁ = 285, C₁₂ = 152, C₄₄ = 141.", "A polycrystal, by Hill's mean: bulk modulus 197 GPa, shear modulus 104 GPa, Young's modulus 265 GPa, Poisson's ratio 0.28."]}, "run_times": {"this_calculation": ["The learned potential PET-OMat, finite-difference Hessian to precondition DFT's relaxation, 3 runs (14 atoms): 10 to 12 s each on 4 vCPUs (Intel Xeon), summing to 33 s.", "VASP, optB88-vdW relaxation in a fixed cell for the elastic constants, 3 runs (14 atoms, 5×5×5 k-mesh): from 73 s (2 steps) to 2.8 min (3 steps) on 16 vCPUs, summing to 6.4 min.", "Together these used 1.7 vCPU-hours."]}}